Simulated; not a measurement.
{"formula": "NiSb2F8·6H2O", "space_group": "P2_1/c", "property": "Bader charges", "method": {"name": "r²SCAN+U+rVV10 (U = 2.4 eV on Ni), with Bader's analysis of the density", "program": "our DFT code", "known_error": "In our tests on over 100 crystals, our DFT code's and VASP's mean charges of an element differed by 0.01 e in the median, and by about 0.3 e at most, in perchlorates, where our DFT code's match a calculation with all the electrons."}, "notes": ["A Bader charge is not an oxidation state: in a salt it's usually smaller, and in an alloy it also counts how the atoms share the space.", "Our own script averages the atoms' charges, and gives any maximum of the density on a bond between two like atoms of a non-metal or metalloid to those atoms.", "The values leave out spin–orbit coupling.", "The remaining notes are on the crystal's structure and ground state.", "In our tests on five chlorides and bromides, the gap in r²SCAN with a U was up to 1.5 eV too narrow. We have tested no fluoride, whose gap may be several eV too narrow.", "r²SCAN+U+rVV10 can choose the wrong magnetic order, or give one to a crystal that really has none."], "caution": "The crystal's structure or ground state is in some doubt; see the notes after the results.", "structure": {"cell": {"a": 4.841, "b": 17.904, "c": 7.407, "beta": 117.7}, "sites": [["Ni", "2a", 0, 0, 0], ["Sb", "4e", 0.3426, 0.2131, 0.4583], ["O", "4e", 0.051, 0.0692, 0.795], ["O", "4e", 0.1468, 0.5865, 0.3845], ["O", "4e", 0.4505, 0.0218, 0.2276], ["H", "4e", 0.1514, 0.5878, 0.8075], ["H", "4e", 0.1877, 0.113, 0.8364], ["H", "4e", 0.2621, 0.6275, 0.4757], ["H", "4e", 0.2882, 0.5664, 0.3347], ["H", "4e", 0.4327, 0.0548, 0.3286], ["H", "4e", 0.4497, 0.0235, 0.6965], ["F", "4e", 0.2092, 0.7178, 0.8704], ["F", "4e", 0.4159, 0.1809, 0.229], ["F", "4e", 0.435, 0.1843, 0.8594], ["F", "4e", 0.4513, 0.0969, 0.5311]], "relaxed_in": "r²SCAN+U+rVV10 (U = 2.4 eV on Ni)", "starting_structure": "a calculated one from the Materials Project"}, "values": {"mean_charges_e": {"Ni": 1.41, "Sb": 2.24, "O": -1.24, "H": 0.65, "F": -0.77}, "mean_basin_volumes_Å3": {"Ni": 9.0, "Sb": 18.6, "O": 16.1, "H": 1.6, "F": 14.7}}, "ground_state": {"method": "r²SCAN+U+rVV10", "program": "our DFT code", "energy_above_hull_meV_per_atom": 0, "magnetic_order": "ferromagnetic", "kind_of_order_is_decided_in_this_method": false}, "notes_on_the_results": {"notes": ["The remaining notes are on the crystal's structure and ground state.", "The magnetic order is undecided, since the lowest states are too close to rank with confidence."]}, "run_times": {"this_property": ["Our DFT code, r²SCAN+U+rVV10 single point with Bader charges (58 atoms, 80 k-points, spin-polarised): 91 s on 16 vCPUs (AMD EPYC)."]}}